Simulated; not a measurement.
{"formula": "HfMn3", "space_group": "P3m1", "property": "relaxed structure and formation energy", "method": {"name": "r²SCAN", "program": "dft", "known_error": "On magnetic metals in our tests, it missed measured formation enthalpies by 0.08 eV per atom and volumes by 2% on average. Its competing phases and elements may have used any of our builds. Put on one zero, their energies agreed within 0.13 meV per atom in nine of ten, but about one magnetic run in fifty ended in another state."}, "notes": ["A learned potential took the relaxation's first steps, and DFT finished it. No distortion of lower symmetry was looked for, except any that an order of spins or orbitals brings, so the crystal may be unstable against one.", "The values with spin–orbit coupling rest on a further run, with no atom moved and the spins started along c. All the others leave it out.", "The hull is built from a list of measured and predicted phases of these elements, in the same method. Most of those were relaxed by a learned potential and then loosely by DFT, which in a few left the potential's cell as it was.", "In our tests the cohesive energies of 22 transition metals missed by 0.4 eV per atom on average, and a compound carries its elements' errors in proportion.", "The states at the Fermi level are averaged over about 0.1 eV.", "A label such as Hf1 counts that element's sites, in the structure's order.", "The formation energy is relative to hcp Hf and antiferromagnetic δ-Mn (lower in r²SCAN than its usual form).", "r²SCAN can give a metal moments that are too large, or that the real one lacks, and can choose the wrong order.", "r²SCAN's large moments on Mn made several metals' volumes over 5% too large in our tests."], "caution": "Some of these results are doubtful; see the notes after them.", "structure": {"cell": {"a": 5.133, "c": 8.184}, "sites": [["Hf", "1a", 0, 0, 0], ["Hf", "1a", 0, 0, 0.3658], ["Hf", "1b", "1/3", "2/3", 0.5103], ["Mn", "1b", "1/3", "2/3", 0.8744], ["Mn", "1c", "2/3", "1/3", 0.436], ["Mn", "1c", "2/3", "1/3", 0.9343], ["Mn", "3d", 0.4955, 0.5045, 0.1866], ["Mn", "3d", 0.8382, 0.1618, 0.6871]], "relaxed_in": "r²SCAN", "before_relaxation": {"source": "a calculated one, made by putting other elements into a structure from the Materials Project or the Crystallography Open Database and relaxing it with the learned potential PET-OMat", "space_group": "P3m1", "cell": {"a": 4.822, "c": 7.975}, "sites": [["Hf", "1a", 0, 0, 0], ["Hf", "1a", 0, 0, 0.3793], ["Hf", "1b", "1/3", "2/3", 0.5172], ["Mn", "1b", "1/3", "2/3", 0.8796], ["Mn", "1c", "2/3", "1/3", 0.4461], ["Mn", "1c", "2/3", "1/3", 0.9418], ["Mn", "3d", 0.494, 0.506, 0.1897], ["Mn", "3d", 0.8387, 0.1613, 0.7001]]}}, "values": {"formation_energy_eV_per_atom": -0.108, "energy_above_hull_meV_per_atom": 36, "cohesive_energy_eV_per_atom": 4.12, "band_gap_eV": 0.0, "states_at_fermi_level_per_eV_per_atom": 0.57, "unenhanced_sommerfeld_coefficient_mJ_per_K2_per_mol_of_atoms": 1.34, "density_g_per_cm3": 9.16, "volume_Å3_per_atom": 15.56, "magnetic_order": "antiferromagnetic", "kind_of_order_is_decided_in_this_method": true, "net_moment_μB_per_formula_unit": 0.0, "formation_energy_with_spin_orbit_eV_per_atom": -0.111, "band_gap_with_spin_orbit_eV": 0.0, "states_at_fermi_level_with_spin_orbit_per_eV_per_atom": 0.58, "dimensions_of_bonding": 3, "is_polar": true, "nearest_neighbours_Å": {"Mn–Mn": 2.49, "Hf–Mn": 2.94}, "neighbours": {"Hf1": "15 Mn at 2.94 to 3.14 Å and 1 Hf at 2.99 Å", "Hf2": "12 Mn (6 at 2.96, 3 at 3.00 and 3 at 3.02 Å) and 4 Hf (1 at 2.99 and 3 at 3.19 Å)", "Hf3": "13 Mn at 2.95 to 3.03 Å and 3 Hf at 3.19 Å", "Mn1": "12 Mn (3 at 2.93, 6 at 2.99 and 3 at 3.00 Å) and 4 Hf (1 at 2.98 and 3 at 3.14 Å)", "Mn2": "6 Mn (3 at 2.55 and 3 at 2.56 Å) and 6 Hf (3 at 3.02 and 3 at 3.03 Å) [icosahedron]", "Mn3": "9 Mn (3 at 2.53, 3 at 2.56 and 3 at 3.00 Å) and 3 Hf at 3.01 Å [icosahedron]", "Mn4": "7 Mn at 2.50 to 2.93 Å and 5 Hf (2 at 2.96, 2 at 2.99 and 1 at 3.02 Å) [icosahedron]", "Mn5": "8 Mn (6 at 2.49 to 2.64 and 2 at 2.99 Å) and 4 Hf (1 at 2.94, 2 at 2.95 and 1 at 3.00 Å) [icosahedron]"}, "lowest_mixture_of_other_formulas": [{"formula": "HfMn2", "space_group": "P6_3/mmc", "share_of_atoms": 0.75, "formation_energy_eV_per_atom": -0.192, "structure_is_from": "the Materials Project"}, {"formula": "Mn", "share_of_atoms": 0.25}], "energy_above_that_mixture_meV_per_atom": 36}, "notes_on_the_results": {"notes": ["Another structure of this formula, one from Alexandria in space group R-3m, lies 34 meV per atom above the crystal.", "In its magnetic order, a distortion strains the crystal by up to 1.2% and shifts atoms by up to 0.07 Å, which is averaged out in the structure that is given."]}, "run_times": {"relaxation_and_ground_state": ["The learned potential PET-OMat, first guess at the structure, which DFT may not use (12 atoms): 7 s on 4 vCPUs (Intel Xeon).", "r²SCAN single point, 43 runs (spin-polarised): from 29 s (12 atoms, 75 k-points) to 3.7 min (12 atoms, 320 k-points, light settings) on 4 vCPUs, summing to 60 min.", "r²SCAN single point, 28 runs (spin-polarised): from 16 s (12 atoms, 384 k-points, light settings) to 67 s (24 atoms, 192 k-points, light settings) on 16 vCPUs, summing to 16 min.", "r²SCAN single point, 8 runs (spin-polarised): from 5 s (12 atoms, 320 k-points, light settings) to 6 s (24 atoms, 240 k-points) on one H100 GPU, summing to 39 s.", "r²SCAN relaxation, 8 runs (spin-polarised): from 45 s (24 atoms, 144 k-points, 2 steps) to 2.1 min (12 atoms, 288 k-points, 11 steps) on 16 vCPUs, summing to 11 min.", "r²SCAN relaxation, 3 runs (spin-polarised): from 5 s (12 atoms, 240 k-points, 2 steps) to 9 s (24 atoms, 108 k-points, 7 steps) on one H100 GPU, summing to 18 s.", "r²SCAN relaxation, 5 runs (12 atoms, spin-polarised): from 38 s (243 k-points, 4 steps) to 7.3 min (288 k-points, 10 steps) on 4 vCPUs, summing to 15 min.", "r²SCAN single point, 5 runs (12 atoms, spin-polarised, light settings): from 90 s (288 k-points) to 13 min (320 k-points) on 4 vCPUs, summing to 27 min.", "r²SCAN single point, 3 runs (spin-polarised, light settings): from 1.8 min (12 atoms, 320 k-points) to 2.5 min (24 atoms, 192 k-points) on one H100 GPU, summing to 6.5 min.", "r²SCAN single point, 7 runs (spin-polarised, light settings): from 2.1 min (12 atoms, 320 k-points) to 12 min (24 atoms, 192 k-points) on 16 vCPUs, summing to 52 min.", "r²SCAN single point, 4 runs (12 atoms, 320 k-points, spin-polarised, light settings): 2.3 to 4.2 min each on 32 vCPUs, summing to 11 min.", "r²SCAN single point, with its SCF unconverged, 11 runs (spin-polarised, light settings): from 5.6 min to 42 min (both of those: 12 atoms, 320 k-points) on 4 vCPUs, summing to 2.9 h.", "r²SCAN single point with band energies (24 atoms, 240 k-points, bands at 191 k-points, spin-polarised): 4.7 min on 16 vCPUs (Intel Xeon).", "r²SCAN single point with density of states (24 atoms, 54 k-points, 432-point k-mesh for the density of states, spin-polarised): 6 s on one H100 GPU.", "r²SCAN+SOC single point with density of states (24 atoms, 54 k-points, 432-point k-mesh for the density of states): 1.7 h on 16 vCPUs (Intel Xeon).", "Together these used 74 vCPU-hours and 7.6 min of an H100."]}}